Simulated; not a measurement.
{"formula": "SrMg9Ag3", "space_group": "C2/m", "property": "optical response and colour of a metal", "method": {"name": "r²SCAN", "program": "dft", "known_error": "In our tests on 21 metals, its reflectance near 633 nm missed the measured one by 4 percentage points in the median, but by 19 to 28 in copper, TiN and AuAl₂, and in an earlier test by 38 in VN."}, "notes": ["The spectrum is that of independent particles, without local fields or spin–orbit coupling. The free electrons' damping isn't calculated, but taken as 0.1 eV. The transitions between bands are smeared by 0.1 eV, and their lifetimes, which would smooth peaks and dips, are left out.", "A reflectance is a flat surface's at normal incidence, and the colour is that of its mirror reflection in daylight. They and ε are means over polarisations. The film is free-standing and has that mean ε, and the sunlight is AM1.5G. The sphere is far smaller than the wavelength, and a value for a range is a mean over photon energy.", "r²SCAN puts the filled d bands of Ag too high, so any transitions from them begin too low, in a true metal by some tenths of an eV.", "The lowest plasmon is taken as the first energy at which ε₁ rises through zero with an ε₂ under 2, or under 5 if that zero is sharp. The strongest peak of energy loss can lie far higher. Over 8 eV ε₁ often grazes zero, so the plasmon can be many eV wide, and another zero could have counted. Its energy hasn't been tested against measurement."], "values": {"unscreened_plasma_energy_of_free_electrons_eV": 5.0, "least_unscreened_plasma_energy_over_polarisations_eV": 4.82, "polarisation_of_plasmon_and_onset": "none, as they are those of the mean ε", "lowest_plasmon_eV": 9.58, "interband_onset_eV": null, "reflectance_percent": {"450 nm": 74, "550 nm": 77, "633 nm": 77, "650 nm": 77}, "permittivity_at_633_nm": {"ε1": -17, "ε2": 12}, "interband_ε2": {"0.5 eV": 131, "0.75 eV": 65, "1 eV": 36, "1.25 eV": 23, "1.5 eV": 16, "2 eV": 12, "3 eV": 5.7, "5 eV": 1.6}, "plasmonic_quality_−ε1/ε2_at_633_nm": 1.4, "colour_CIELAB": {"L*": 90, "a*": 0, "b*": 2, "C*": 2}, "sunlight_absorbed_by_an_opaque_piece_percent": 19, "daylight_through_a_10_nm_film_percent": 30, "width_of_hyperbolic_range_eV": 0.0, "absorption_of_a_small_sphere_in_water_um2_per_um3": {"400 to 700 nm": 16, "700 to 1350 nm": 2.6}, "mean_interband_ε2_from_800_to_2500_nm": 46}, "structure": {"cell": {"a": 5.673, "b": 14.427, "c": 7.524, "beta": 109.87}, "sites": [["Sr", "2a", 0, 0, 0], ["Mg", "2c", 0, 0, 0.5], ["Mg", "8j", 0.0967, 0.3878, 0.2174], ["Mg", "8j", 0.1626, 0.179, 0.3427], ["Ag", "2d", 0, 0.5, 0.5], ["Ag", "4e", 0.25, 0.25, 0]], "relaxed_in": "r²SCAN", "starting_structure": "a calculated one from the Alexandria database"}, "ground_state": {"method": "r²SCAN", "program": "dft", "energy_above_hull_meV_per_atom": 19, "magnetic_order": "none"}, "notes_on_the_results": {"notes": ["The free electrons' plasma energy is 5.00 eV (5.3 at 7° from a, 4.8 nearly perpendicular to the ab plane and 4.8 along b). With the transitions between bands, the lowest plasmon lies at 9.58 eV, where the mean ε₁ rises through zero and ε₂, with the free electrons' part, is 0.53.", "The mean ε₂ of the transitions between bands is already over 1 at 0.3 eV, the lowest energy that is looked at, so no onset is given. A clear window, in which it stays under 1 just above the plasmon, is looked for only where the plasmon lies under 5 eV.", "At 633 nm, depending on the polarisation, the reflectance runs from 73 to 83%, a contrast of 10 points.", "Between 0.5 and 5 eV, a small sphere of it in water absorbs with its most prominent peak at 4.82 eV, where its cross-section for each volume is 285 μm² per μm³ and ε is −3.3 + 1.6i for the polarisation that absorbs most. The sphere's plasmon needs ε₁ near −3.5 and a small ε₂."]}, "run_times": {"this_property": ["r²SCAN single point with independent-particle optics (13 atoms, 240 k-points, 168 bands, k·p interpolation between the k-points): 62 s on 16 vCPUs (AMD EPYC)."]}}